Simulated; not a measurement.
{"formula": "Nd2(CN2)S2", "space_group": "C2/m", "property": "relaxed structure and formation energy", "method": {"name": "r²SCAN", "program": "our DFT code", "known_error": "On compounds of trivalent lanthanides with 4f in the core in our tests, it missed measured volumes by 1.5% and five formation enthalpies by 0.1 eV per atom on average. Its competing phases and elements may have used any of our builds. Put on one zero, their energies agreed within 0.13 meV per atom in nine of ten, but about one magnetic run in fifty ended in another state."}, "notes": ["A learned potential took the relaxation's first steps, and DFT finished it. No distortion of lower symmetry was looked for, except any that an order of spins or orbitals brings, so the crystal may be unstable against one.", "The hull is built from a list of measured and predicted phases of these elements, in the same method. Most of those were relaxed by a learned potential and then loosely by DFT, which in a few left the potential's cell as it was.", "Our list of phases has no other structure of this formula, so none was compared.", "Nd is calculated as trivalent, with its 4f electrons held in the core, so their moment and levels are left out. Its PAW file is pslibrary's, regenerated with an added f projector that was set by agreement with VASP.", "Holding 4f in the core leaves false steps in formation energy from one lanthanide to the next. The energy above the hull mostly cancels these steps. A frozen 4f shell overstates the lanthanides' contraction. In our r²SCAN tests against measured cells, insulators' volumes were typically 2% too large with Pr or Nd and 1 to 2% too small with Dy to Tm, against 0.5% too large with Y, La or Lu.", "The gap in r²SCAN is usually too narrow, but the 4f levels that are left out, above all Pr's and Tb's, can really lie inside a wide gap, and make the real one narrower still."], "structure": {"cell": {"a": 9.297, "b": 4.178, "c": 6.993, "beta": 98.47}, "sites": [["Nd", "4i", 0.3189, 0, 0.2531], ["C", "2a", 0, 0, 0], ["N", "4i", 0.1195, 0, 0.9452], ["S", "4i", 0.3719, 0, 0.6615]], "relaxed_in": "r²SCAN", "before_relaxation": {"source": "a calculated one from the Alexandria database", "space_group": "C2/m", "cell": {"a": 9.316, "b": 4.184, "c": 7.025, "beta": 98.51}, "sites": [["Nd", "4i", 0.3184, 0, 0.2541], ["C", "2a", 0, 0, 0], ["N", "4i", 0.12, 0, 0.9448], ["S", "4i", 0.3719, 0, 0.6602]]}}, "values": {"formation_energy_eV_per_atom": -1.625, "energy_above_hull_meV_per_atom": 0, "band_gap_eV": 3.11, "gap_is_direct": false, "least_direct_gap_eV": 3.18, "density_g_per_cm3": 4.85, "volume_Å3_per_atom": 19.19, "magnetic_order_without_4f_moments": "none", "dimensions_of_bonding": 3, "is_polar": false, "nearest_neighbours_Å": {"C–N": 1.23, "Nd–N": 2.62, "Nd–S": 2.83}, "neighbours": {"Nd": "3 N (2 at 2.62 and 1 at 2.63 Å) and 4 S (1 at 2.83, 1 at 2.85 and 2 at 2.86 Å)", "C": "2 N at 1.23 Å (180° apart)", "N": "1 C at 1.23 Å and 3 Nd (2 at 2.62 and 1 at 2.63 Å)", "S": "4 Nd (1 at 2.83, 1 at 2.85 and 2 at 2.86 Å)"}, "lowest_mixture_of_other_formulas": [{"formula": "Nd2(CN2)3", "space_group": "C2/m", "share_of_atoms": 0.524, "formation_energy_eV_per_atom": -0.886, "structure_is_by_analogy": true}, {"formula": "Nd2S3", "space_group": "Pnma", "share_of_atoms": 0.476, "formation_energy_eV_per_atom": -2.39, "structure_is_from": "the Materials Project"}], "energy_above_that_mixture_meV_per_atom": -22}, "notes_on_the_results": {"notes": ["Through its 3 N and 4 S, Nd shares edges with 7 Nd, and corners with 4 Nd. That count leaves out C.", "The formation energy is relative to double hcp Nd, graphite, N₂ molecules and orthorhombic S₈.", "The relaxed crystal is itself among the listed phases, one from Alexandria.", "No moments survive from a start with parallel spins.", "The band gap is indirect, from the zone-boundary point k = (1, 0, 0) to a point near k = (0.75, 0.23, 0.27). The least direct gap lies at the zone-boundary point k = (1, 0, 0). Here k is in the reciprocal axes of the conventional cell."]}, "run_times": {"relaxation_and_ground_state": ["The learned potential PET-OMat, first guess at the structure, which DFT may not use (7 atoms): 6 s on 4 vCPUs (AMD EPYC).", "Our DFT code, r²SCAN single point, 2 runs (7 atoms): 12 s (72 k-points, spin-polarised) and 12 s (288 k-points) on 4 vCPUs (Intel Xeon).", "Our DFT code, r²SCAN relaxation (7 atoms, 72 k-points, 6 steps): 10 s on 4 vCPUs (Intel Xeon).", "Our DFT code, r²SCAN single point with band energies, 3 runs (7 atoms, 72 k-points): from 6 s (bands at 41 k-points) to 13 s (bands at 30 k-points) on 4 vCPUs (Intel Xeon), summing to 30 s.", "Together these used 4.7 vCPU-minutes."]}}